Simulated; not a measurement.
{"formula": "Sc3IrO6", "space_group": "R-3", "property": "lattice thermal conductivity", "of": {"temperature_K": 300}, "method": {"name": "the phonons' Boltzmann equation with three-phonon, four-phonon and isotope scattering, and wave-like tunnelling between branches, on forces from r²SCAN", "program": "The DFT code, phono3py 4.13 and FourPhonon 1.3, with our own scripts for the force constants", "known_error": "In our test of r²SCAN near 300 K on 44 crystals that are bonded in three dimensions, it lay typically 13% above single crystals' measured values and 50% above polycrystals', and one in ten was off by a factor of 2."}, "notes": ["The conductivity is a mean over directions, for the perfect lattice as it is at 0 K, whether or not that survives to this temperature.", "The force constants were fitted to the forces in 70 randomly displaced supercells, with Born charges found by perturbation theory with r²SCAN.", "The strongest bonds set the cubic forces' share, which says little of a loosely held atom.", "The carriers' medians are weighted by the heat that each mode carries, and that of the free path needn't be the product of the other two. These medians follow whichever modes still carry the heat, so more scattering can raise them.", "Branches are counted from the lowest at each wavevector.", "The phonons' mesh has 375 wavevectors, and a listed mode's share of the heat is that of all its equivalent wavevectors together. The modes nearest Γ also stand for the longer waves that the mesh misses, so their shares, and those of the lowest frequencies, depend on the mesh.", "Tunnelling between branches is in the conductivity, and is left out of the shares of the heat and of the medians.", "The crystal is taken as perfectly ordered, and any mixing of its elements on one kind of site, as in a solid solution, would usually lower the conductivity, and greatly if their masses differ widely.", "An element's sites are numbered in the order in which the structure lists them.", "Wavevectors q are in the reciprocal axes of the conventional cell.", "The values leave out spin–orbit coupling.", "The remaining notes are on the crystal's structure and ground state.", "In our tests on compounds of Rh, Ir, Pd, Pt or Au with oxygen or a halogen, the gap in r²SCAN was typically 30 to 50% narrower than HSE06's, which may itself be too wide.", "With spin–orbit coupling a gap in r²SCAN is usually too narrow, so it needn't be nearer the real one than the gap without."], "structure": {"cell": {"a": 8.851, "c": 10.367}, "sites": [["Sc", "18f", 0.0425, 0.2665, 0.2057], ["Ir", "3a", 0, 0, 0], ["Ir", "3b", 0, 0, 0.5], ["O", "18f", 0.0212, 0.2148, 0.4011], ["O", "18f", 0.0275, 0.1861, 0.8694]], "relaxed_in": "r²SCAN", "starting_structure": "a calculated one from the Alexandria database"}, "values": {"conductivity_W_per_m_K": 12, "conductivity_by_axis_W_per_m_K": {"a": 12, "b": 12, "c": 12}, "isotopically_pure_conductivity_W_per_m_K": 12, "conductivity_in_100_nm_grains_W_per_m_K": 6.7, "conductivity_by_axis_within_one_100_nm_grain_W_per_m_K": {"a": 6.9, "b": 6.9, "c": 6.2}, "frequency_below_which_heat_is_carried_in_100_nm_grains_cm-1": {"50%": 89, "90%": 267}, "percent_of_heat_by_the_lowest_three_branches_in_100_nm_grains": 64, "lattice_thermal_diffusivity_mm2_per_s": 4.3, "isochoric_heat_capacity_MJ_per_m3_K": 2.68, "heat_carriers": {"median_free_path_nm": 68, "median_speed_km_per_s": 3.2, "median_lifetime_ps": 21, "percent_of_heat_capacity_that_carries_half_the_heat": 0.83}, "frequency_below_which_heat_is_carried_cm-1": {"50%": 72, "90%": 198}, "percent_of_heat_by_frequency_cm-1": {"0 to 50": 28, "50 to 100": 46, "100 to 150": 12, "150 to 200": 4, "200 to 250": 3, "250 to 300": 3, "over 300": 4}, "percent_of_heat_by_branch": {"1": 28, "2": 26, "3": 25, "4": 3, "5": 3, "6": 2, "7 to 60": 15}, "modes_that_carry_the_most_heat": [{"branch": 3, "at": "q = (1/5, 0, 0)", "equivalent_wavevectors": 6, "frequency_cm-1": 59, "speed_km_per_s": 6.5, "lifetime_ps": 29, "percent_of_heat": 6.3}, {"branch": 1, "at": "q = (1/5, 0, 0)", "equivalent_wavevectors": 6, "frequency_cm-1": 28, "speed_km_per_s": 3.2, "lifetime_ps": 95, "percent_of_heat": 4.8}, {"branch": 3, "at": "q = (0, 1/5, 1/5)", "equivalent_wavevectors": 6, "frequency_cm-1": 74, "speed_km_per_s": 6.4, "lifetime_ps": 25, "percent_of_heat": 4.0}, {"branch": 2, "at": "q = (1/5, 0, 0)", "equivalent_wavevectors": 6, "frequency_cm-1": 31, "speed_km_per_s": 3.5, "lifetime_ps": 56, "percent_of_heat": 3.5}, {"branch": 3, "at": "q = (1/5, 0, 1/5)", "equivalent_wavevectors": 6, "frequency_cm-1": 73, "speed_km_per_s": 6.3, "lifetime_ps": 22, "percent_of_heat": 3.4}, {"branch": 3, "at": "q = (0, 0, 1/5)", "equivalent_wavevectors": 2, "frequency_cm-1": 42, "speed_km_per_s": 6.4, "lifetime_ps": 56, "percent_of_heat": 2.8}, {"branch": 1, "at": "q = (0, 0, 1/5)", "equivalent_wavevectors": 2, "frequency_cm-1": 22, "speed_km_per_s": 3.3, "lifetime_ps": 200, "percent_of_heat": 2.7}, {"branch": 2, "at": "q = (0, 0, 1/5)", "equivalent_wavevectors": 2, "frequency_cm-1": 22, "speed_km_per_s": 3.3, "lifetime_ps": 200, "percent_of_heat": 2.7}], "heat_capacity_weighted_anharmonic_linewidth_percent_of_frequency": 1.2, "cubic_forces_at_classical_thermal_displacements_percent_of_harmonic": 15, "four_phonon_percent_of_heat_carrying_phonons_scattering": 2, "tunnelling_percent_of_conductivity": 5}, "ground_state": {"method": "r²SCAN", "program": "dft", "energy_above_hull_meV_per_atom": 74, "magnetic_order": "none"}, "notes_on_the_results": {"notes": ["The conductivity would be 2% higher without four-phonon scattering, and unchanged in the relaxation-time approximation.", "Our own correction for the longest sound waves, which phono3py's mesh samples poorly, gives 15% of the conductivity.", "The grains' walls are taken to scatter every phonon. The conductivity in grains includes 0.56 W/(m K) of tunnelling, which was calculated again with the walls' scattering added to the modes' widths. The values by axis within one grain include tunnelling.", "Tunnelling isn't calculated again for the mean values without four-phonon scattering and with one isotope of each element, but is held at 0.55 W/(m K).", "By the fitted force constants, the lowest optical mode at Γ is 121 cm⁻¹, moving the atoms mostly along c, with 77% of its kinetic energy on Ir (43% on Ir2 and 34% on Ir1) and 16% on O; and the lowest mode of the waves that double the cell, at q = (1/2, 0, 1/2), is 79 cm⁻¹, with 54% of its kinetic energy on Ir (54% on Ir2), 27% on Sc and 19% on O (15% on O1). A mode can be low because its atoms are heavy, so these shares needn't show which atom is held most loosely.", "A separate calculation of its harmonic spectrum, by frozen waves, found no imaginary mode at its own wavevectors."]}, "run_times": {"this_property": ["Drawing of randomly displaced supercells: 2 s on 4 vCPUs (Intel Xeon).", "r²SCAN single point, 68 runs: from 8 s (60 atoms, 2×2×2 k-mesh) to 26 s (100 atoms, 2×2×2 k-mesh) on 16 vCPUs (AMD EPYC), summing to 15 min.", "r²SCAN single point, 6 runs (60 atoms, 4 k-points): 17 to 20 s each on 4 vCPUs (AMD EPYC), summing to 1.9 min.", "r²SCAN DFPT permittivity and Born charges with their ground state (20 atoms, 81 k-points, further k-points of its own for the field's response): 18 s on 16 vCPUs (AMD EPYC).", "phono3py and FourPhonon, phonon Boltzmann transport with three-phonon scattering and randomly sampled four-phonon processes, after a fit of force constants to given forces (20 atoms, 375 three-phonon q-points): 5.1 min on 16 vCPUs (AMD EPYC).", "Together these used 5.6 vCPU-hours."]}}